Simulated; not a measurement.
{"formula": "La(OH)3", "space_group": "P6_3/m", "property": "large polarons", "method": {"name": "r²SCAN, by Fröhlich's model and Feynman's solution of it, from the band masses, the Born charges and the vibrations at Γ", "program": "dft", "known_error": "In our tests on six simple semiconductors and halides, the electrons' coupling lay within 20% of the value that follows from measurements in five (listed by Devreese, arXiv:cond-mat/0004497) and was half of it in CuCl (whose measured phonon we took from memory), and holes, edges of d or f bands and compounds of Pb, Bi or Po weren't tested."}, "notes": ["Masses are in electron masses, at the polar phonons' energy from each band edge, and α is the Fröhlich coupling. The model leaves out short-range forces, which can trap a carrier whatever its α.", "The remaining notes are on the crystal's structure and ground state.", "The gap in r²SCAN is typically 20 to 30% too narrow, by our tests."], "caution": "Some of these results are doubtful; see the notes after them.", "values": {"electron_frohlich_coupling": 3.32, "electron_polaron_binding_meV": 192, "electron_polaron_mass_m_e": 1.3, "hole_frohlich_coupling": 4.77, "hole_polaron_binding_meV": 279, "hole_polaron_mass_m_e": null, "mean_longitudinal_polar_phonon_meV": 55}, "structure": {"cell": {"a": 6.552, "c": 3.841}, "sites": [["La", "2c", "1/3", "2/3", 0.25], ["O", "6h", 0.3913, 0.082, 0.25], ["H", "6h", 0.2762, 0.1324, 0.25]], "relaxed_in": "r²SCAN", "starting_structure": "a calculated one from the Materials Project"}, "ground_state": {"method": "r²SCAN", "program": "dft", "energy_above_hull_meV_per_atom": 0, "magnetic_order": "none"}, "notes_on_the_results": {"notes": ["ε∞ is 3.17 and ε₀ is too large to be sure of, and 1/ε∞ − 1/ε₀, as a mean over directions, is 0.263. The longitudinal polar modes that screen most lie between 48 and 84 meV.", "Electrons, at Γ: the conductivity mass is 0.63, and α uses ⟨√m⟩² = 0.63. Summed over the polar modes, α is 3.32, and with a mean phonon of 55 meV the length √(ħ/2mω) is 10.5 Å. The polaron is bound by 192 meV, and its mass is 1.3.", "Holes, at Γ: the conductivity mass is 1.2, and α uses ⟨√m⟩² = 1.3. Summed over the polar modes, α is 4.77, and with a mean phonon of 55 meV the length √(ħ/2mω) is 7.3 Å. The polaron is bound by 279 meV, and its mass is 6.7. With the band's anisotropy, the coupling is taken to add to the polaron's mass as α = 5.71 would in a round band. By direction and band, the masses run from about 0.59 to 2.1 or more, so one mass stands for them only roughly. The polaron's mass counts as no value, since at so strong a coupling it rises steeply with any error in α, and the carrier may trap itself."]}, "run_times": {"this_property": ["r²SCAN DFPT Γ-point phonons, permittivity and Born charges with their ground state (14 atoms, 96 k-points, further k-points of its own for the field's response): 15 s on 16 vCPUs (AMD EPYC).", "r²SCAN single point with band energies (14 atoms, 96 k-points, bands at 49 k-points): 8 s on 4 vCPUs (AMD EPYC).", "Together these used 4.5 vCPU-minutes."]}}